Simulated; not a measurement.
{"material": "ZrO2 with Sn on 3.12% of the cation sites and uncompensated vacancies on 3.12% of the O sites, stress-free", "series": ["ZrO2 with 1 Sn on cation sites and n uncompensated anion vacancies, in a cell of 32 formula units, stress-free: the number n changes", "ZrO2 with 1 X on cation sites and 2 uncompensated anion vacancies, in a cell of 32 formula units, stress-free: the element X changes", "ZrO2 with n Sn on cation sites and 2 uncompensated anion vacancies, in a cell of 32 formula units, stress-free: the number n changes"], "method": "Plane-wave PAW DFT in our DFT code, with static nuclei, in a neutral periodic cell of 32 formula units, Zr31SnO62. Structures were searched with the learned potential PET-MAD, which also proposed the steps, and relaxed on r²SCAN+rVV10's forces at the k-point (¼, ¼, ¼). Values in r²SCAN, PBEsol and LDA are each relaxed again in that functional, on its own lattice, and HSE06's are single points on the r²SCAN+rVV10 structures. Energies, gaps and charges are taken on four k-points that include Γ, after a search for lower electronic states, which also tries spin in the main method, and in the others if the gap is narrow. A gap is between the last filled and the first empty level there, a defect's included. The smooth cutoff is centred at 570 eV, or 510 eV in HSE06. The cell's edges are free and its angles held, but for the monoclinic phase's own. The polar phase's long axis is a, its polar and spacer layers alternate along b, and its polar axis is c. Space groups are those of the pure oxides. Each phase was tested for a plateau by relaxing its atoms further, towards 0.001 eV/Å, and then its cell if they moved, and any fall of over 0.5 meV per formula unit was kept. The cations are in one fixed quasi-random arrangement. Coordinations are Hoppe's effective ones, with their weighted bond lengths. Uncompensated vacancies were put in one at a time, and r²SCAN+rVV10 tried each on every distinct site of each stress-free phase. The search for the tetragonal phase leans against forms in which Hf and Zr lose their eighth bond, and of two searches for a sevenfold phase, one that keeps it whole is preferred to one that half collapses. Two cells' levels are lined up by the mean electrostatic potential at their O atoms. There is no vibrational, surface or interface energy.", "known_errors": ["The checks against measurements give mean differences, for r²SCAN+rVV10 unless another method is named. Our marks were set beforehand. A value's is in brackets, and changes between compositions or stresses have to be within 50% of their size, with 80% going the right way.", "The polar phase's lattice constants, against measured ones of HfO2 with Ce, Y or Zr and of ZrO2: 0.6% off on 16 values (mark 1%). This met our marks.", "The HSE06 gap, against a film of Hf0.5Zr0.5O2: 6% too high on 1 value (mark 10%). This met our marks.", "The tetragonal phase's energy over the monoclinic's at 0 K, against the heats of that change in hot HfO2 and ZrO2: 28% too high on 2 values (mark 30%); the change is 98% off. This missed our marks.", "Whether the dopants with which one lab found a high remanent polarisation (Y, La, Sr, Ba, Nd, Sm and Er) favour polar over monoclinic HfO2, at 6.25%, more than those with a low one (Al, Ga, In, Mg, Co and Ni): 42 of 42 pairs go the right way. This met our marks. The order within either group wasn't tested.", "Which way HfO2's phases move with more Y, Sr, Ba, Mg or Ce, against experiment: 5 of 6 go the right way. This met our marks. The wrong one is Mg's.", "Other dopants weren't checked, nor the effects of vacancies or strain.", "VASP's r²SCAN+rVV10 differs by 6% on 23 energies (of 36 meV per formula unit on average).", "In undoped crystals, on 33 energies (of 47 meV per formula unit on average), the differences from the RPA are 6% for r²SCAN+rVV10, 33% for r²SCAN, 13% for PBEsol, 35% for LDA and 50% for HSE06.", "A doped cell's stress-free phases are searched twice, the second time harder. So a lower form may remain.", "Another quasi-random arrangement of the dopants changed 84 energies between phases by 24% on average, and 28 meV per formula unit at most."], "energy_over_the_polar_phase_meV_per_formula_unit": {"monoclinic (P2₁/c)": {"r²SCAN+rVV10": -36.3, "r²SCAN": -51.7, "PBEsol": -52.6, "LDA": -40.9, "HSE06": -65.3, "methods_agree_on_the_sign": "yes"}, "antipolar orthorhombic (Pbca)": {"r²SCAN+rVV10": -4.2, "r²SCAN": 0.3, "PBEsol": -1.8, "LDA": -5.1, "HSE06": 3.7, "methods_agree_on_the_sign": "no"}, "tetragonal (P4₂/nmc)": {"r²SCAN+rVV10": 3.0, "r²SCAN": 7.0, "PBEsol": 4.5, "LDA": -11.9, "HSE06": 8.1, "methods_agree_on_the_sign": "no"}}, "lowest_of_these": {"r²SCAN+rVV10": "monoclinic", "r²SCAN": "monoclinic", "PBEsol": "monoclinic", "LDA": "monoclinic", "HSE06": "monoclinic"}, "changes": {"from": "ZrO2 with Sn on 3.12% of the cation sites, stress-free", "the monoclinic (P2₁/c) phase's energy over the polar phase's, in meV per formula unit": {"r²SCAN+rVV10": -4.4, "r²SCAN": -3.7, "PBEsol": -2.6, "LDA": -4.0, "HSE06": -5.6, "methods_agree_on_the_sign": "yes"}, "the antipolar orthorhombic (Pbca) phase's energy over the polar phase's, in meV per formula unit": {"r²SCAN+rVV10": 9.0, "r²SCAN": 9.1, "PBEsol": 8.7, "LDA": 7.8, "HSE06": 9.6, "methods_agree_on_the_sign": "yes"}, "the tetragonal (P4₂/nmc) phase's energy over the polar phase's, in meV per formula unit": {"r²SCAN+rVV10": -23.2, "r²SCAN": -22.4, "PBEsol": -20.4, "LDA": -21.5, "HSE06": -22.1, "methods_agree_on_the_sign": "yes"}, "the polar phase's gap, in eV": {"r²SCAN+rVV10": -2.41, "r²SCAN": -2.42, "PBEsol": -2.07, "LDA": -2.14, "HSE06": -3.05, "methods_agree_on_the_sign": "yes"}, "the polar phase's last filled and first empty levels, in eV": {"HSE06": [2.84, -0.2]}}, "phases": {"polar orthorhombic (Pca2₁)": {"search": "The last vacancy had 63 distinct sites, and r²SCAN+rVV10 refined 6.", "r²SCAN+rVV10": {"a_b_c_A": [5.281, 5.055, 5.09], "volume_per_cation_site_A3": 33.97, "by_element": {"Sn": {"coordination": 5.0, "bond_A": 2.47, "bader_charge_e": 0.59}, "Zr": {"coordination": 6.5, "bond_A": 2.14, "bader_charge_e": 2.67}, "O": {"coordination": 3.3, "bond_A": 2.141, "bader_charge_e": -1.35}}, "mean_anion_shifts_from_fluorite_A": {"tetragonal_along_a": 0.363, "polar_along_c": 0.279, "antipolar_along_c": 0.286}, "rms_shift_from_the_pure_phase_A": 0.1}, "r²SCAN": {"a_b_c_A": [5.298, 5.068, 5.105]}, "PBEsol": {"a_b_c_A": [5.266, 5.045, 5.078]}, "LDA": {"a_b_c_A": [5.222, 5.01, 5.037]}, "gap_eV": {"r²SCAN+rVV10": 1.82, "r²SCAN": 1.82, "PBEsol": 1.53, "LDA": 1.51, "HSE06": 2.28}, "lowest_sites_found": [{"what": "anion vacancy", "bonded_sites": ["Sn", "Zr", "Zr", "Zr"], "nearest_dopant_A": 2.2, "nearest_vacancy_A": 3.4}, {"what": "anion vacancy", "bonded_sites": ["Sn", "Zr", "Zr"], "nearest_dopant_A": 2.0, "nearest_vacancy_A": 3.4}]}, "monoclinic (P2₁/c)": {"search": "The last vacancy had 63 distinct sites, and r²SCAN+rVV10 refined 6.", "r²SCAN+rVV10": {"a_b_c_A": [5.326, 5.133, 5.204], "angles_deg": [90.0, 90.0, 99.2], "volume_per_cation_site_A3": 35.11, "by_element": {"Sn": {"coordination": 2.2, "bond_A": 2.289, "bader_charge_e": 0.45}, "Zr": {"coordination": 6.6, "bond_A": 2.138, "bader_charge_e": 2.67}, "O": {"coordination": 3.4, "bond_A": 2.14, "bader_charge_e": -1.34}}}, "r²SCAN": {"a_b_c_A": [5.351, 5.153, 5.204], "angles_deg": [90.0, 90.0, 99.3]}, "PBEsol": {"a_b_c_A": [5.315, 5.126, 5.193], "angles_deg": [90.0, 90.0, 99.5]}, "LDA": {"a_b_c_A": [5.266, 5.086, 5.16], "angles_deg": [90.0, 90.0, 99.5]}, "gap_eV": {"r²SCAN+rVV10": 1.82, "r²SCAN": 1.84, "PBEsol": 1.52, "LDA": 1.48, "HSE06": 2.38}, "last_filled_and_first_empty_levels'_shifts_from_the_polar_phase_eV": {"HSE06": [-0.15, -0.05]}, "lowest_sites_found": [{"what": "anion vacancy", "bonded_sites": ["Sn", "Zr", "Zr"], "nearest_dopant_A": 2.0, "nearest_vacancy_A": 2.9}, {"what": "anion vacancy", "bonded_sites": ["Sn", "Zr", "Zr"], "nearest_dopant_A": 2.1, "nearest_vacancy_A": 2.9}]}, "antipolar orthorhombic (Pbca)": {"search": "The last vacancy had 63 distinct sites, and r²SCAN+rVV10 refined 6.", "r²SCAN+rVV10": {"a_b_c_A": [5.266, 5.014, 5.101], "volume_per_cation_site_A3": 33.67, "by_element": {"Sn": {"coordination": 3.9, "bond_A": 2.396, "bader_charge_e": 0.52}, "Zr": {"coordination": 6.7, "bond_A": 2.146, "bader_charge_e": 2.67}, "O": {"coordination": 3.4, "bond_A": 2.145, "bader_charge_e": -1.34}}}, "r²SCAN": {"a_b_c_A": [5.276, 5.028, 5.117]}, "PBEsol": {"a_b_c_A": [5.253, 5.003, 5.089]}, "LDA": {"a_b_c_A": [5.215, 4.967, 5.047]}, "gap_eV": {"r²SCAN+rVV10": 1.43, "r²SCAN": 1.43, "PBEsol": 1.11, "LDA": 1.06, "HSE06": 1.91}, "last_filled_and_first_empty_levels'_shifts_from_the_polar_phase_eV": {"HSE06": [0.32, -0.04]}, "lowest_sites_found": [{"what": "anion vacancy", "bonded_sites": ["Sn", "Zr", "Zr"], "nearest_dopant_A": 2.1, "nearest_vacancy_A": 2.7}, {"what": "anion vacancy", "bonded_sites": ["Sn", "Zr", "Zr"], "nearest_dopant_A": 2.0, "nearest_vacancy_A": 2.7}]}, "tetragonal (P4₂/nmc)": {"search": "The last vacancy had 39 distinct sites, and r²SCAN+rVV10 refined 6.", "r²SCAN+rVV10": {"a_b_c_A": [5.202, 5.084, 5.086], "volume_per_cation_site_A3": 33.63, "by_element": {"Sn": {"coordination": 3.7, "bond_A": 2.332, "bader_charge_e": 0.49}, "Zr": {"coordination": 6.5, "bond_A": 2.147, "bader_charge_e": 2.68}, "O": {"coordination": 3.3, "bond_A": 2.15, "bader_charge_e": -1.35}}, "rms_shift_from_the_pure_phase_A": 0.14, "share_of_Hf_and_Zr_with_eight_bonds_of_those_that_vacancies_allow": 1}, "r²SCAN": {"a_b_c_A": [5.229, 5.096, 5.097]}, "PBEsol": {"a_b_c_A": [5.179, 5.073, 5.075]}, "LDA": {"a_b_c_A": [5.109, 5.034, 5.038]}, "gap_eV": {"r²SCAN+rVV10": 1.78, "r²SCAN": 1.77, "PBEsol": 1.45, "LDA": 1.41, "HSE06": 2.32}, "last_filled_and_first_empty_levels'_shifts_from_the_polar_phase_eV": {"HSE06": [0.34, 0.38]}, "lowest_sites_found": [{"what": "anion vacancy", "bonded_sites": ["Sn", "Zr", "Zr", "Zr"], "nearest_dopant_A": 2.1, "nearest_vacancy_A": 3.3}, {"what": "anion vacancy", "bonded_sites": ["Sn", "Zr", "Zr", "Zr"], "nearest_dopant_A": 2.1, "nearest_vacancy_A": 3.3}]}, "non-polar orthorhombic (Pbcn)": {"not_found": "The Pbcn phase wasn't found with fewer vacancies, so there was no cell to put these in."}}, "r²SCAN+rVV10_structure_of_the_polar_phase": {"cell_A": [[10.563, 0.0, 0.0], [0.0, 10.11, 0.0], [0.0, 0.0, 10.179]], "fractional_positions": {"Sn": "0.9803 0.9880 0.0203", "Zr": "0.0196 0.0088 0.4950; 0.9942 0.2405 0.2432; 0.9868 0.2403 0.7496; 0.0177 0.5140 0.9990; 0.0180 0.5042 0.4993; 0.9864 0.7379 0.2542; 0.9898 0.7414 0.7403; 0.2371 0.0101 0.2497; 0.2299 0.0115 0.7565; 0.2634 0.2404 0.9979; 0.2664 0.2412 0.5001; 0.2368 0.5102 0.2489; 0.2362 0.5091 0.7513; 0.2664 0.7478 0.9995; 0.2683 0.7438 0.5021; 0.5180 0.0109 0.9987; 0.5142 0.0109 0.5021; 0.4862 0.2435 0.2501; 0.4850 0.2431 0.7485; 0.5123 0.5097 0.9979; 0.5172 0.5087 0.5010; 0.4845 0.7401 0.2517; 0.4847 0.7442 0.7498; 0.7299 0.0038 0.2543; 0.7362 0.0116 0.7457; 0.7638 0.2488 0.9941; 0.7702 0.2408 0.4947; 0.7378 0.5030 0.2491; 0.7384 0.5105 0.7491; 0.7567 0.7404 0.0056; 0.7674 0.7405 0.5007", "O": "0.1423 0.1482 0.1307; 0.1198 0.1468 0.3767; 0.1342 0.1443 0.6238; 0.1200 0.1561 0.8728; 0.0687 0.4142 0.1789; 0.1861 0.4102 0.4293; 0.0689 0.4114 0.6799; 0.1862 0.4167 0.9334; 0.1346 0.6501 0.1259; 0.1179 0.6436 0.3772; 0.1360 0.6450 0.6254; 0.1140 0.6504 0.8748; 0.0670 0.9124 0.2054; 0.1898 0.9130 0.4362; 0.0665 0.9119 0.6792; 0.1854 0.9116 0.9329; 0.3909 0.1087 0.1247; 0.3681 0.1069 0.3756; 0.3846 0.1084 0.6260; 0.3673 0.1069 0.8758; 0.3206 0.3435 0.1811; 0.4361 0.3410 0.4300; 0.3180 0.3433 0.6792; 0.4334 0.3431 0.9272; 0.3859 0.6062 0.1263; 0.3674 0.6068 0.3763; 0.3866 0.6075 0.6257; 0.3653 0.6101 0.8754; 0.3192 0.8414 0.1810; 0.4371 0.8402 0.4316; 0.3172 0.8421 0.6833; 0.4388 0.8419 0.9312; 0.6460 0.1389 0.1236; 0.6166 0.1425 0.3745; 0.6357 0.1475 0.6228; 0.6121 0.1458 0.8747; 0.5729 0.4054 0.1739; 0.6842 0.4071 0.4257; 0.5696 0.4126 0.6807; 0.6849 0.4159 0.9275; 0.6343 0.6415 0.1275; 0.6186 0.6421 0.3752; 0.6374 0.6451 0.6264; 0.6140 0.6456 0.8766; 0.5688 0.9051 0.1776; 0.6846 0.9098 0.4331; 0.5671 0.9127 0.6814; 0.6939 0.9125 0.9298; 0.8710 0.1053 0.3595; 0.8856 0.1060 0.6163; 0.8528 0.1270 0.8618; 0.8228 0.3313 0.1771; 0.9367 0.3393 0.4247; 0.8190 0.3463 0.6704; 0.9310 0.3540 0.9234; 0.8822 0.6041 0.1252; 0.8669 0.6041 0.3755; 0.8873 0.6065 0.6244; 0.8667 0.6297 0.8755; 0.8208 0.8424 0.1793; 0.9351 0.8368 0.4360; 0.8196 0.8411 0.6834"}}, "run_times": ["one phase's search with PET-MAD, and its r²SCAN+rVV10 relaxations in our DFT code, 10 runs (96 atoms): 79 to 754 s each on 8 vCPUs (AMD EPYC, Intel Xeon).", "r²SCAN+rVV10 single points in our DFT code with a vacancy on each distinct site, and relaxations with steps from PET-MAD, 8 runs (94 to 95 atoms): 1,295 to 5,659 s each on 8 vCPUs (AMD EPYC, Intel Xeon).", "tighter r²SCAN+rVV10 relaxations of the phases in our DFT code, 4 runs (94 atoms): 53 to 133 s each on 8 vCPUs (AMD EPYC, Intel Xeon).", "r²SCAN+rVV10 single points in our DFT code, with a search for lower electronic states and Bader charges (94 atoms): 1,557 s on 16 vCPUs (Intel Xeon).", "the phases, bands and saddle relaxed again in r²SCAN, in our DFT code, with steps from PET-MAD (94 atoms): 4,073 s on 8 vCPUs (Intel Xeon).", "tighter r²SCAN relaxations of the phases in our DFT code (94 atoms): 445 s on 8 vCPUs (Intel Xeon).", "r²SCAN single points in our DFT code, with a search for lower electronic states (94 atoms): 821 s on 8 vCPUs (Intel Xeon).", "the phases, bands and saddle relaxed again in PBEsol, in our DFT code, with steps from PET-MAD (94 atoms): 4,668 s on 8 vCPUs (Intel Xeon).", "tighter PBEsol relaxations of the phases in our DFT code (94 atoms): 247 s on 8 vCPUs (Intel Xeon).", "PBEsol single points in our DFT code, with a search for lower electronic states (94 atoms): 397 s on 8 vCPUs (Intel Xeon).", "the phases, bands and saddle relaxed again in LDA, in our DFT code, with steps from PET-MAD (94 atoms): 5,133 s on 8 vCPUs (Intel Xeon).", "tighter LDA relaxations of the phases in our DFT code (94 atoms): 342 s on 8 vCPUs (Intel Xeon).", "LDA single points in our DFT code, with a search for lower electronic states (94 atoms): 254 s on 8 vCPUs (Intel Xeon).", "HSE06 single points in our DFT code, with a search for lower electronic states (94 atoms): 2,796 s on 16 vCPUs (Intel Xeon)."]}